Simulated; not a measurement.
{"formula": "Na2TlTiCl6", "space_group": "P1", "property": "relaxed structure and formation energy", "method": {"name": "r²SCAN+U+rVV10 (U = 1.4 eV on Ti)", "program": "our DFT code", "known_error": "On oxides and halides with a U in our tests, it missed measured formation enthalpies by 0.03 eV per atom and volumes by 2% on average. Its competing phases and elements may have used any of our builds. Put on one zero, their energies agreed within 0.13 meV per atom in nine of ten, but about one magnetic run in fifty ended in another state."}, "notes": ["A learned potential took the relaxation's first steps, and DFT finished it. No distortion of lower symmetry was looked for, except any that an order of spins or orbitals brings, so the crystal may be unstable against one.", "The values with spin–orbit coupling rest on a further run, with no atom moved and the spins started along c. All the others leave it out. In our tests on six compounds, our DFT code and VASP differed by 0.01 eV per atom on average in the coupling's effect on the formation energy.", "The hull is built from a list of measured and predicted phases of these elements, in the same method. Most of those were relaxed by a learned potential and then loosely by DFT, which in a few left the potential's cell as it was.", "The energies of the metals with a U, and of O₂, F₂ and Cl₂, each have a shift that is fitted to measured formation enthalpies.", "A label such as Na1 counts that element's sites, in the structure's order.", "The formation energy is relative to bcc Na, hcp Tl, Ti's fitted energy and Cl₂'s fitted energy.", "Our list of phases has no other structure of this formula, so none was compared.", "In our tests on five chlorides and bromides, the gap in r²SCAN with a U was up to 1.5 eV too narrow.", "r²SCAN+U+rVV10 can choose the wrong magnetic order, or give one to a crystal that really has none.", "A U can give moments to a compound with one d electron that really has none, as it does the metal SrVO₃, and VO₂, whose ions really pair.", "With a U, an order of the d orbitals can distort a crystal far more than it really does."], "caution": "Some of these results are doubtful; see the notes after them.", "values": {"formation_energy_eV_per_atom": -1.803, "energy_above_hull_meV_per_atom": 40, "band_gap_eV": 1.66, "gap_is_direct": false, "least_direct_gap_eV": 1.75, "density_g_per_cm3": 3.28, "volume_Å3_per_atom": 25.89, "magnetic_order": "ferromagnetic", "kind_of_order_is_decided_in_this_method": false, "net_moment_μB_per_formula_unit": 1.0, "formation_energy_with_spin_orbit_eV_per_atom": -1.785, "band_gap_with_spin_orbit_eV": 1.65, "dimensions_of_bonding": 3, "is_polar": true, "nearest_neighbours_Å": {"Ti–Cl": 2.42, "Na–Cl": 2.71, "Tl–Cl": 3.0}, "neighbours": {"Na1": "6 Cl at 2.73 to 2.87 Å [NaCl₆ octahedron, angles 71 to 103°]", "Na2": "6 Cl at 2.71 to 2.84 Å [NaCl₆ octahedron, angles 74 to 99°]", "Tl": "6 Cl at 3.00 to 3.36 Å [TlCl₆ octahedron, uneven bonds, angles 78 to 107°]", "Ti": "6 Cl at 2.42 to 2.48 Å [TiCl₆ octahedron, angles 85 to 98°]", "Cl1, Cl2, Cl3, Cl5 and Cl6": "1 Ti at 2.44 to 2.48 Å, 2 Na at 2.71 to 2.87 Å and 1 Tl at 3.00 to 3.35 Å", "Cl4": "1 Ti at 2.42 Å, 2 Na at 2.76 and 2.84 Å and 1 Tl at 3.36 Å"}, "shortest_distances_of_other_pairs_Å": {"Na–Ti": 3.64, "Na–Tl": 3.65}, "lowest_mixture_of_other_formulas": [{"formula": "Tl3Ti2Cl9", "space_group": "Cmc2_1", "share_of_atoms": 0.467, "formation_energy_eV_per_atom": -1.616, "structure_is_by_analogy": true}, {"formula": "NaCl", "space_group": "Fm-3m", "share_of_atoms": 0.4, "formation_energy_eV_per_atom": -2.091, "structure_is_from": "the Materials Project"}, {"formula": "TiCl3", "space_group": "P-1", "share_of_atoms": 0.133, "formation_energy_eV_per_atom": -1.898, "structure_is_from": "the Materials Project"}], "energy_above_that_mixture_meV_per_atom": 40}, "structure": {"cell": {"a": 6.826, "b": 6.893, "c": 7.434, "alpha": 90.52, "beta": 117.07, "gamma": 119.41}, "sites": [["Na", "1a", 0, 0, 0], ["Na", "1a", 0.047, 0.5278, 0.5693], ["Tl", "1a", 0.4288, 0.7124, 0.148], ["Ti", "1a", 0.3871, 0.1931, 0.5771], ["Cl", "1a", 0.1706, 0.361, 0.335], ["Cl", "1a", 0.2247, 0.2594, 0.7894], ["Cl", "1a", 0.5287, 0.1678, 0.3349], ["Cl", "1a", 0.5314, 0.9745, 0.7918], ["Cl", "1a", 0.8192, 0.567, 0.7872], ["Cl", "1a", 0.9742, 0.8112, 0.3339]], "relaxed_in": "r²SCAN+U+rVV10 (U = 1.4 eV on Ti)", "before_relaxation": {"source": "a calculated one from the Alexandria database", "space_group": "R3", "cell": {"a": 7.044, "c": 19.298}, "sites": [["Na", "3a", 0, 0, 0], ["Na", "3a", 0, 0, 0.4808], ["Tl", "3a", 0, 0, 0.1955], ["Ti", "3a", 0, 0, 0.6759], ["Cl", "9b", 0.0352, 0.7448, 0.5966], ["Cl", "9b", 0.0434, 0.3743, 0.4109]]}}, "notes_on_the_results": {"notes": ["The lowest orders that were compared lie within 1 meV per magnetic atom of each other, so in this method the crystal would order only below about 10 K, if at all, unless other pairs of spins couple more strongly.", "The crystal's relaxation began in space group R3 with 10 atoms in the primitive cell, and didn't keep that symmetry.", "Through its 6 Cl, Na1 shares a face with 1 Ti, edges with 3 Tl, and corners with 6 Na (Na–Cl–Na 119 to 149°) and 3 Ti. Through its 6 Cl, Na2 shares a face with 1 Tl, edges with 3 Ti, and corners with 6 Na (Na–Cl–Na 119 to 149°) and 3 Tl. Through its 6 Cl, Tl shares a face with 1 Na, edges with 3 Na, and corners with 3 Na and 6 Ti. Through its 6 Cl, Ti shares a face with 1 Na, edges with 3 Na, and corners with 3 Na and 6 Tl.", "The magnetic order is undecided, since the lowest states are too close to rank with confidence.", "The gap depends on the order: in r²SCAN+U+rVV10 and on the same k-points, another state, with opposed spins and no net moment, has a gap that is 0.12 eV wider.", "Occupations of the d shells' natural orbitals, out of 1 for each spin, with U = 1.4 eV on Ti: Ti, majority 0.99, 0.26, 0.23, 0.10 × 2 and minority 0.23, 0.22, 0.09, 0.08, 0.06.", "The electrons with a U may settle in several states, and this is the lowest that a search found in this cell. The orbitals with a U have less symmetry than the starting structure, and the atoms were free to follow.", "The band gap is indirect, from the zone-boundary point k = (0.5, 0, 0) to the zone-boundary point k = (0.5, −0.5, 0). Both edges of the gap belong to the majority spin. The least direct gap within one spin lies at the zone-boundary point k = (0.5, 0, 0). Here k is in the reciprocal axes of the conventional cell."]}, "run_times": {"relaxation_and_ground_state": ["The learned potential PET-MAD, first guess at the structure, which DFT may not use (10 atoms): 10 s on 4 vCPUs (Intel Xeon).", "Our DFT code, r²SCAN+U+rVV10 single point, 5 runs (10 atoms): from 23 s to 39 s (both of those: 3×3×3 k-mesh, spin-polarised, light settings) on 4 vCPUs (Intel Xeon), summing to 2.8 min.", "Our DFT code, r²SCAN+U+rVV10 single point, 13 runs (spin-polarised): from 6 s (10 atoms, 48 k-points, light settings) to 78 s (20 atoms, 24 k-points, light settings) on 16 vCPUs, summing to 4.2 min.", "Our DFT code, r²SCAN+U+rVV10 search for the lowest filling of the orbitals, 3 runs (10 atoms, spin-polarised, light settings): from 42 s to 7.9 min (both of those: 12 k-points) on 4 vCPUs, summing to 12 min.", "Our DFT code, r²SCAN+U+rVV10 relaxation, 6 runs (spin-polarised): from 13 s (10 atoms, 48 k-points, 2 steps) to 87 s (10 atoms, 180 k-points, 2 steps) on 16 vCPUs, summing to 5.7 min.", "Our DFT code, r²SCAN+U+rVV10 single point with band energies, 3 runs (10 atoms, spin-polarised): from 18 s (3×3×3 k-mesh, bands at 17 k-points) to 31 s (180 k-points, bands at 116 k-points) on 16 vCPUs (Intel Xeon), summing to 79 s.", "Our DFT code, r²SCAN+U+rVV10+SOC single point with band energies (10 atoms, 3×3×3 k-mesh, bands at 17 k-points): 33 s on 16 vCPUs (Intel Xeon).", "Together these used 4.1 vCPU-hours."]}}